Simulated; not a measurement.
{"property": "capture of carriers at a defect's level", "host": "α-quartz SiO₂", "formula": "SiO2", "space_group": "P3_221", "defect": "S on a site of O next to an interstitial F", "symbol": "S_O–F_i", "level": "(+2/+1)", "method": "Every value is calculated by DFT, and not measured, in our plane-wave PAW DFT code. Each is under its method's name: the screened hybrid HSE06; DD-r²SCAN, which is r²SCAN with a share of 1/ε∞ = 0.417 of unscreened exact exchange; the middle-range hybrid HISS; or plain r²SCAN, whose gap is too narrow. The cell has 144 sites, on r²SCAN's lattice, with one mean-value k-point and smooth cutoffs centred on 510 eV (HSE06 and HISS) and 570 eV (DD-r²SCAN and r²SCAN). Each charge's start came from a search of many sites, shapes and spins in r²SCAN and HSE06, on an earlier build. HSE06 relaxed those starts. To find two states that a downhill path joins, one charge's structure is then given the other charge and relaxed. Each method relaxed both states at those spins, and followed each along the line through the minima, with closed shells kept unpolarised. Lower electronic states were searched for at both minima's structures, and not at the other points. The points take a looser SCF tolerance than the default, which moved a test's energy by under 0.2 meV. Where the carrier leaves its orbital on the defect, the difference of the two curves is extended as a straight line. Levels have Kumagai and Oba's correction (Phys. Rev. B 89, 195205), and count from that method's own band edges. The ions beyond the cell are added, as a second vibration that a point charge displaces, to the relaxation energies, Huang–Rhys factors, light, barriers and cross-sections. Cross-sections follow Alkauskas, Yan and Van de Walle (Phys. Rev. B 90, 075202), on each method's anharmonic curves. All take HSE06's electron–phonon coupling with the bands within 26 meV of the edge, uncorrected for the cell's charge, and a point charge's Sommerfeld factor at HSE06's harmonic mean mass. That analysis is by our own code. There is no spin–orbit coupling, dispersion term, vibrational entropy or narrowing of the gap by vibrations.", "lab_check": {"result": "This kind missed most of the marks that were set before it was compared with measurements. Only its levels passed. The figures are HSE06's, mostly for Si, Ge and GaN, and no gate oxide or silicon nitride was checked.", "levels": "Passed in HSE06 and DD-r²SCAN, and missed in the other two. 55 of 57 were found, and missed by 0.13 eV on average (10% of the gap), and by up to 0.67. DD-r²SCAN's missed by 0.13, HISS's by 0.18 and r²SCAN's by 0.28. Differences within a host missed by 0.14 eV, which is 90% of their mean size, though those over 0.2 eV had the right sign in 93% of pairs. The only three in oxides (Ga₂O₃ and ZnO) were all about 0.4 eV too shallow (34 to 71% of their depth). HSE06's gaps of GaN and AlN are 8% too narrow, and the other hybrids' 5 to 16% too wide. Oxides' gaps may be further off.", "relaxation_energies": "Missed. 20 were too large by 0.17 eV on average (53% of the measured mean), as an offset and not a factor, and the other hybrids' were larger still. In GaN about 0.07 eV of that comes from how the measured ones are defined. Changes within a host were good to 28%, and those over 0.1 eV had the right sign in 96% of pairs. Ten phonon energies were 37% too low, largely as they leave out the ions beyond the cell.", "light": "Missed. All 16 energies were too low, by 0.45 eV on average (17%; DD-r²SCAN's missed by 12% and HISS's by 11%) and by up to 1.3 in ZnO, though changes over 0.2 eV within a host all had the right sign. Ten widths in GaN were within 11% on average, but their order was unreliable.", "cross_sections": "Missed badly. 30 of 44 got a value. The 16 that release under three times their relaxation energy were off by a median factor of 10, and by up to 10⁵. The other 14 were off by a median factor of about 6,000, and by up to 10¹⁰ or more, nearly all too low, as were all 7 at attractive centres.", "barriers": "Missed. The cross-sections' own had a value for only 11, which missed by 0.02 eV on average, or as much as their size. Of the 16 classical barriers on the curves, 8 were under 0.1 eV, and the rest were 0.12 to 2.3 eV. So a high barrier or a small cross-section here doesn't show that the real capture is slow."}, "known_error": "A random sample, of 69 levels of 25 defects, was repeated in HSE06 in a cell about twice as large, at one k-point. In gaps over 2 eV the levels moved by 0.3% of the gap on average, the relaxation energies by 1.5% of their mean and the barriers by 5% of theirs. In narrower gaps those were 1.3%, 7% and 27%, the last mostly in a few cases. Cross-sections typically moved under twofold, but at worst by over 10⁵ (in Ge). By the later, fuller set of those repeats, about one in nine distances between the minima, and one in seven Huang–Rhys factors, moved by 10% or more. Searching 26 crossings in all coordinates changed their barriers by about 20% of their mean, and lowered 5 by over 0.1 eV. In a small cell, VASP's HSE06 repeated 172 sums of the two relaxation energies to 0.3% of their mean in the wider gaps, and to 0.5% in the narrower. In one more it ended in another electronic state, and was 55% higher. A barrier that rests on an extended curve is rough. Searching 61 defects again, with three times the random moves, found a lower state at 7 of their 183 stable charges (4%).", "definitions": "Q is the mass-weighted distance along the straight line from the higher charge's minimum (x = 0) to the lower's (x = 1). A charge's relaxation energy is its energy at the other's structure above its own minimum. Its phonon energy is from the cell's curvature along Q about that minimum, and its Huang–Rhys factor counts the phonons in its relaxation. A barrier on the curves is the least classical energy at which the two states meet, with the carrier at its band's edge. Tunnelling or a crossing off the line can make a real activation energy far lower, and a repulsive centre's field adds to it. Marcus's is (released − λ)²/4λ, for the mean relaxation energy λ, where the two are within twofold. A capture is inverted if it releases more than the final charge's relaxation energy. Light's energies are vertical ones, between the level and that band's edge. They're given where they lie in the gap and both charges keep the carrier on the defect, and don't show that it glows. A width is at half height, for a Gaussian. It takes one vibration along the line for all those in the cell, and so is narrower than they would give wherever soft and stiff ones both take part. A cross-section is for direct capture by many phonons alone, into one final structure, and is the coefficient over √(3kT/m), with the density-of-states mass. It leaves out capture through excited or hydrogen-like states, other vibrations, Auger capture and light, so a real one can be far larger. The carrier is taken to be in its band, though many oxides trap holes by themselves. A host's atom between the sites, with an empty site beside it, has sometimes just swung aside by about 1 Å, with its bonds whole. A small v is a vacancy.", "notes_with_values_in_HSE06_unless_they_name_another_method": ["Some of these results are doubtful; see the notes after them."], "band_gap_eV": {"HSE06": 7.82, "DD-r²SCAN": 10.58, "HISS": 8.97, "r²SCAN": 6.61}, "level_above_valence_band_eV": {"HSE06": 0.54, "DD-r²SCAN": 2.09, "HISS": 1.11, "r²SCAN": -0.24}, "distance_between_the_minima_u½Å": {"HSE06": 2.14, "DD-r²SCAN": 2.26, "HISS": 2.21, "r²SCAN": 2.12}, "longest_move_of_an_atom_Å": {"HSE06": 0.15, "DD-r²SCAN": 0.16, "HISS": 0.16, "r²SCAN": 0.15}, "part_of_each_relaxation_energy_from_ions_beyond_the_cell_eV": 0.33, "states": [{"charge": 2, "net_spin_μB": 1, "structure_in_HSE06": "One S lies between the sites, with 1 O at 1.68 Å, 1 F at 2.13 Å and 1 Si at 2.28 Å. One F lies between the sites, with 1 Si at 1.64 Å and 1 S at 2.13 Å. A 2-fold site of O is empty, 1.22 Å from the S and 1.04 Å from the F. Those two atoms are 2.13 Å apart.", "relaxation_is_a_rough_one_from_an_extended_curve_in": "r²SCAN", "relaxation_energy_eV": {"HSE06": 1.17, "DD-r²SCAN": 1.31, "HISS": 1.29, "r²SCAN": 1.01}, "phonon_energy_meV": {"HSE06": 41, "DD-r²SCAN": 41, "HISS": 42, "r²SCAN": 38}, "Huang_Rhys_factor": {"HSE06": 23.0, "DD-r²SCAN": 26.0, "HISS": 26.0, "r²SCAN": 20.0}}, {"charge": 1, "net_spin_μB": 0, "structure_in_HSE06": "One S lies between the sites, with 1 O at 1.88 Å, 1 F at 2.09 Å and 1 Si at 2.15 Å. One F lies between the sites, with 1 Si at 1.63 Å and 1 S at 2.09 Å. A 2-fold site of O is empty, 1.08 Å from the S and 1.12 Å from the F. Those two atoms are 2.09 Å apart.", "relaxation_energy_eV": {"HSE06": 1.34, "DD-r²SCAN": 1.44, "HISS": 1.42, "r²SCAN": 1.23}, "phonon_energy_meV": {"HSE06": 43, "DD-r²SCAN": 43, "HISS": 44, "r²SCAN": 41}, "Huang_Rhys_factor": {"HSE06": 26.0, "DD-r²SCAN": 28.0, "HISS": 28.0, "r²SCAN": 25.0}}], "electron_capture": {"reaction": "S_O–F_i(+2) + e⁻ → S_O–F_i(+1)", "centre": "attractive", "energy_released_eV": {"HSE06": 7.28, "DD-r²SCAN": 8.49, "HISS": 7.87, "r²SCAN": 6.85}, "barrier_on_the_curves_eV": {"HSE06": "over 2.5", "DD-r²SCAN": "over 2.5", "HISS": "over 2.5", "r²SCAN": "over 2.5"}, "Marcus's_barrier_eV": {"HSE06": "over 2.5", "DD-r²SCAN": "over 2.5", "HISS": "over 2.5", "r²SCAN": "over 2.5"}, "emitted_light_eV": {"HSE06": 5.94, "DD-r²SCAN": 7.05, "HISS": 6.45, "r²SCAN": 5.62}, "its_width_at_0_K_eV": {"HSE06": 0.69, "DD-r²SCAN": 0.71, "HISS": 0.7, "r²SCAN": 0.67}, "absorbed_light_that_frees_the_carrier_eV": {"DD-r²SCAN": 9.8}, "doubts_on_the_cross_section": "In HSE06 the capture releases over three times its relaxation energy, where one vibration gives far too little, and other routes usually take over. An attractive centre often captures much faster through its hydrogen-like states.", "direct_multiphonon_cross_section_at_300_K_cm²": {"HSE06": "under 1e-24", "DD-r²SCAN": "under 1e-24", "HISS": "under 1e-24", "r²SCAN": "under 1e-24"}, "in_HSE06": {"coupling_eV_per_u½Å": 0.019, "coupling_taken_at": "S_O–F_i(+1)", "Sommerfeld_factor_at_300_K": 51.0}}, "hole_capture": {"reaction": "S_O–F_i(+1) + h⁺ → S_O–F_i(+2)", "centre": "repulsive", "energy_released_eV": {"HSE06": 0.54, "DD-r²SCAN": 2.09, "HISS": 1.11, "r²SCAN": -0.24}, "barrier_on_the_curves_eV": {"HISS": 0.01}, "Marcus's_barrier_eV": {"HSE06": 0.1, "DD-r²SCAN": 0.09, "HISS": 0.01, "r²SCAN": 0.41}, "emitted_light_eV": {"DD-r²SCAN": 0.78}, "absorbed_light_that_frees_the_carrier_eV": {"HSE06": 1.88, "DD-r²SCAN": 3.53, "HISS": 2.52, "r²SCAN": 0.99}, "doubts_on_the_cross_section": "A point charge overstates the repulsion of so heavy or weakly screened a carrier.", "direct_multiphonon_cross_section_at_300_K_cm²": {"HSE06": "under 1e-24", "DD-r²SCAN": "under 1e-24", "r²SCAN": "under 1e-24"}, "in_HSE06": {"coupling_eV_per_u½Å": 0.015, "coupling_taken_at": "S_O–F_i(+1)", "Sommerfeld_factor_at_300_K": 4.2e-10}}, "agreement_between_methods": {"the_level_lies": {"in the gap's lower half": "HSE06, DD-r²SCAN and HISS", "outside the gap": "r²SCAN"}, "the_lower_barrier_on_the_curves_is": {"the hole's": "HSE06, DD-r²SCAN, HISS and r²SCAN"}, "the_electron's_capture_is": {"inverted": "HSE06, DD-r²SCAN, HISS and r²SCAN"}, "the_hole's_capture_is": {"not inverted": "HSE06, HISS and r²SCAN", "inverted": "DD-r²SCAN"}, "range_of_λ_among_the_hybrids_as_percent_of_its_mean": 9}, "atoms_in_HSE06": {"orbital_that_takes_the_carrier": "By Löwdin's projections at x = 0.5 and one k-point, which can make like atoms differ, it has 77% on S1 (mostly p) and 8% on O1 (mostly p), and 0% on the half of the atoms that is furthest from the defect.", "bonds_and_near_distances_that_change_most_Å_from_+2_to_+1": ["O1–S1 1.678 → 1.878", "O1–Si3 1.933 → 1.764", "Si2–S1 2.282 → 2.153", "O1–Si4 1.806 → 1.725", "Si2–O2 1.570 → 1.594", "Si5–O3 1.644 → 1.620"], "columns": "atom | place at x = 0, in Å from the defect's middle | move to x = 1, in Å | moments at x = 0 and 1, in μB | Bader charges likewise", "nearest_atoms": ["S1 | 0.94 0.44 -0.38 | -0.12 -0.09 -0.04 | 0.71 0.00 | 0.55 -0.18", "F1 | -0.92 -0.20 0.46 | -0.07 0.01 0.03 | 0.01 0.00 | -0.83 -0.82", "Si1 | -1.96 -0.59 -0.74 | -0.02 -0.01 0.00 | 0.01 0.00 | 3.35 3.35", "O1 | 2.46 0.62 -1.07 | 0.07 0.05 -0.05 | 0.13 0.00 | -1.42 -1.47", "Si2 | 1.43 -0.98 1.34 | -0.04 0.09 -0.10 | 0.02 0.00 | 3.25 3.25", "O2 | 0.51 -2.21 1.66 | 0.00 0.04 -0.04 | 0.00 0.00 | -1.65 -1.66", "Si3 | 1.94 1.63 -2.64 | 0.07 -0.05 0.10 | 0.01 0.00 | 3.31 3.33", "Si4 | 3.58 -0.73 -0.65 | -0.04 0.07 -0.03 | 0.01 0.00 | 3.32 3.33", "O3 | 1.07 0.49 -3.28 | 0.05 0.06 -0.07 | 0.01 0.00 | -1.66 -1.67", "Si5 | 1.01 -0.73 -4.38 | 0.00 0.03 0.01 | 0.00 0.00 | 3.35 3.35"]}, "curves_in_HSE06": {"columns": "x | Q in u½Å | the cell's energy in eV above its own minimum, of S_O–F_i(+2) | of S_O–F_i(+1). Brackets mark a point that the curve leaves out, as one charge's electrons are changing their state there or before it, and a dash one that wasn't obtained.", "points": ["-1.50 | -3.20 | 2.631 | 6.821", "-1.14 | -2.43 | 1.426 | 4.849", "-0.77 | -1.66 | 0.622 | 3.260", "-0.40 | -0.85 | 0.154 | 1.984", "0.00 | 0.00 | 0.000 | 1.007", "0.25 | 0.53 | 0.057 | 0.565", "0.50 | 1.07 | 0.221 | 0.252", "0.75 | 1.60 | 0.485 | 0.063", "1.00 | 2.14 | 0.839 | 0.000", "1.37 | 2.94 | (1.427) | 0.144", "1.76 | 3.76 | (2.029) | 0.611", "2.13 | 4.56 | – | 1.415", "2.52 | 5.38 | – | 2.621"]}, "host_crystal": {"primitive_cell_Å": ["4.9192 0.0000 0.0000", "-2.4596 4.2602 0.0000", "0.0000 0.0000 5.4160"], "supercell_matrix": [[-2, 1, 0], [-2, -3, 0], [2, 1, 2]], "nearest_image_Å": 13, "means_over_directions_in_r²SCAN": {"optical_permittivity": 2.4, "static_permittivity": 4.5, "mean_longitudinal_optical_phonon_meV": 124}, "masses_of_one_band_and_valley_in_HSE06": {"electron": {"density_of_states": 0.49, "harmonic_mean": 0.49}, "hole": {"density_of_states": 4.2, "harmonic_mean": 3.0}}}, "notes_on_the_results": {"notes_with_values_in_HSE06_unless_they_name_another_method": ["This S_O–F_i(+2) lies 0.81 eV above the lowest that was found at that charge, which is no longer the defect as it's named. The level between the two charges' lowest states is at 0.94 eV from the valence band's edge.", "In S_O–F_i(+2), S has left its site.", "S_O–F_i(+2) is never the lowest charge among the forms that keep its name (a negative U), by at least 0.03 eV: +3 and +1 are equal at 0.16 eV from the valence band's edge.", "The search for starts, in HSE06 or r²SCAN, met a state well under its own lowest S_O–F_i(+2), at this charge or another, in which the host had rearranged further or another defect had formed. That state wasn't taken as a start.", "This S_O–F_i(+1) lies 0.42 eV above the lowest that was found at that charge, and so is metastable. The level between the two charges' lowest states is at 0.94 eV from the valence band's edge.", "In S_O–F_i(+1), S has left its site.", "In r²SCAN the level lies outside the gap, so one of the two charges would give up its carrier to a band.", "A level that involves a strongly relaxed state can depend on the cell. "]}, "run_times": ["HSE06 relaxation and search for lower electronic states in our DFT code, 4 runs (145 atoms): 19 to 36 s each on one H100.", "HSE06 in our DFT code: both charges' relaxations, the points of both curves, and the searches for lower electronic states (145 atoms): 141 s on one H100.", "HSE06 relaxation of the perfect supercell, and band edges in the primitive cell, in our DFT code (144 atoms): 15 s on one H200.", "HSE06 electron–phonon couplings with the band edges in our DFT code (145 atoms): 112 s on one H100.", "DD-r²SCAN in our DFT code: both charges' relaxations, the points of both curves, and the searches for lower electronic states (145 atoms): 207 s on one H100.", "DD-r²SCAN relaxation of the perfect supercell, and band edges in the primitive cell, in our DFT code (144 atoms): 16 s on one H200.", "HISS in our DFT code: both charges' relaxations, the points of both curves, and the searches for lower electronic states (145 atoms): 176 s on one H100.", "HISS relaxation of the perfect supercell, and band edges in the primitive cell, in our DFT code (144 atoms): 24 s on one H200.", "r²SCAN in our DFT code: both charges' relaxations, the points of both curves, and the searches for lower electronic states (145 atoms): 621 s on 32 vCPUs (Intel Xeon 6975P-C).", "r²SCAN relaxation of the perfect supercell, and band edges in the primitive cell, in our DFT code (144 atoms): 10 s on 32 vCPUs (AMD EPYC)."]}